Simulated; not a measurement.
{"formula": "Li2TeO3", "space_group": "P-1", "property": "orbital make-up of the electronic states", "method": {"name": "r²SCAN+rVV10, with Löwdin's projections of the states", "program": "our DFT code", "known_error": "In our tests on 61 crystals, our DFT code and VASP agreed within 0.05 eV on a centre and 1 point on a share nine times in ten, but another choice of orbitals often changes a share by 10 to 60% of itself, and typically moves a centre by 0.1 eV, or by 0.3 for an early metal's d and 0.7 for a metal's p."}, "notes": ["Our DFT code projects the states on free atoms' orbitals, made orthogonal by Löwdin's method, and our own script averages over energy, so counts and shares are approximate.", "A shell's centre is the mean energy of the middle 80% of its filled states, over all its element's atoms, and its marks are the means around their 10% and 90% points. Its count includes its share of the bonds, so a formally empty shell has one too.", "What a shell has below the lowest energy that is counted, as in the 2s bands of N, O and F, is left out, so its count can be short.", "Energies are from the valence-band top, and states are counted down to −12 eV, or −17 for Te 5s. A shell may have gaps between its marks, so its centre is a mean and needn't be a level. Weight in a distant band can pull a mark far out, and the centre too.", "The shares of the highest filled and the lowest empty state are means over any states that are degenerate with them. Those within 0.3 eV can differ, since a flatter band nearby can outweigh that state.", "The rest of the states lies in shells that aren't named, such as most elements' outer s, or in no orbital, as between the atoms. Most metals' empty p shells aren't projected on, so their neighbours' counts and shares take in part of that weight.", "These states are calculated without spin–orbit coupling, which would split Te 5p.", "The remaining notes are on the crystal's structure and ground state.", "The gap in r²SCAN+rVV10 is typically 20 to 30% too narrow, by our tests."], "structure": {"cell": {"a": 4.992, "b": 5.359, "c": 6.933, "alpha": 73.67, "beta": 84.41, "gamma": 62.46}, "sites": [["Li", "2i", 0.0248, 0.3693, 0.3611], ["Li", "2i", 0.3395, 0.7371, 0.366], ["Te", "2i", 0.3198, 0.8733, 0.8273], ["O", "2i", 0.0625, 0.235, 0.6601], ["O", "2i", 0.3145, 0.1081, 0.2153], ["O", "2i", 0.361, 0.6391, 0.6603]], "relaxed_in": "r²SCAN+rVV10", "starting_structure": "a calculated one from the Alexandria database"}, "values": {"filled_shells": {"Te 5s": {"electrons_per_atom": 1.2, "centre_eV": -7.8, "lower_mark_eV": -9.2, "upper_mark_eV": -0.6}, "Te 5p": {"electrons_per_atom": 2.0, "centre_eV": -3.78, "lower_mark_eV": -5.1, "upper_mark_eV": -1.1}, "O 2p": {"electrons_per_atom": 5.1, "centre_eV": -2.06, "lower_mark_eV": -4.8, "upper_mark_eV": -0.7}}, "shares_within_0.3_eV_of_the_valence_band_top_percent": {"O 2p": 75, "Te 5s": 11, "Te 5p": 10, "the rest": 4}, "shares_within_0.3_eV_of_the_conduction_band_bottom_percent": {"Te 5p": 56, "O 2p": 27, "Te 5s": 1, "the rest": 17}, "shares_of_the_highest_filled_state_percent": {"O 2p": 78, "Te 5p": 9, "Te 5s": 9, "the rest": 4}, "shares_of_the_lowest_empty_state_percent": {"Te 5p": 58, "O 2p": 26, "the rest": 16}}, "ground_state": {"method": "r²SCAN+rVV10", "program": "our DFT code", "energy_above_hull_meV_per_atom": 0, "magnetic_order": "none"}, "run_times": {"this_property": ["Our DFT code, r²SCAN+rVV10 single point with density of states (12 atoms, 144 k-points, 1,404-point k-mesh for the density of states): 47 s on 16 vCPUs (Intel Xeon)."]}}